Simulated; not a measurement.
{"formula": "LiMnCrF6", "space_group": "P-31c", "property": "band gap", "method": {"name": "HSE06, without phonons or spin–orbit coupling", "program": "dft", "known_error": "In our tests on 44 magnetic insulators of 3d metals, HSE06 missed the measured gap, mostly an edge of absorption, by 0.7 eV on average, and was usually too wide."}, "notes": ["The least direct gap is taken within one spin.", "HSE06's band edges were sought on its k-mesh, at points where the ground state's bands lie at or near their edges, and where its own levels pointed to a narrower gap. So a place that symmetry doesn't fix is usually taken from those bands, and is only rough.", "Excitations within a partly filled d shell can absorb light far below this gap.", "Coordinates of k are in the reciprocal axes of the conventional cell.", "The remaining notes are on the crystal's structure and ground state.", "r²SCAN+U can choose the wrong magnetic order, or give one to a crystal that really has none."], "caution": "The crystal's structure or ground state is in some doubt; see the notes after the results.", "structure": {"cell": {"a": 5.264, "c": 8.667}, "sites": [["Li", "2b", 0, 0, 0], ["Mn", "2c", "1/3", "2/3", 0.25], ["Cr", "2d", "2/3", "1/3", 0.25], ["F", "12i", 0.0294, 0.3584, 0.6299]], "relaxed_in": "r²SCAN+U (U = 1.7 eV on Mn and 1 eV on Cr)", "starting_structure": "a calculated one from the Alexandria database"}, "values": {"band_gap_eV": 4.97, "gap_type": "indirect", "valence_top_at": "Γ", "conduction_bottom_at": "near k = (0.46, 0.07, 0.27)", "least_direct_gap_eV": 5.0, "least_direct_gap_at": "near k = (0.5, −0.25, 0.4)", "sizes_of_the_largest_moments_within_atomic_spheres_μB": {"Mn": 4.29, "Cr": 2.44}}, "ground_state": {"method": "r²SCAN+U", "program": "dft", "energy_above_hull_meV_per_atom": 62, "band_gap_eV": 3.53, "magnetic_order": "ferromagnetic", "kind_of_order_is_decided_in_this_method": false}, "notes_on_the_results": {"notes": ["Both edges belong to the majority spin.", "The remaining notes are on the crystal's structure and ground state.", "The crystal lies 62 meV per atom above another structure of this formula, one built by analogy with a form of LiMnVF₆, in space group P321.", "The magnetic order is undecided, since the lowest states are too close to rank with confidence.", "The gap depends on the order: in r²SCAN+U and on the same k-points, another state, with opposed spins and no net moment, has a gap that is 0.07 eV wider."]}, "run_times": {"this_property": ["HSE06 single point with band energies (18 atoms, 24 k-points, bands at 4 k-points, spin-polarised): 28 s on 16 vCPUs (AMD EPYC)."]}}